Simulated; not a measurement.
{"formula": "Ho3GaO6", "space_group": "Cmc2_1", "property": "band gap under pressure", "method": {"name": "r²SCAN, from cells of slightly less and more volume with the shape and atoms relaxed, at 0 K", "program": "our DFT code", "known_error": "In our tests of r²SCAN on nine mostly stiff crystals without moments, the gap's dE/d ln V was on average 1.0 eV from the measured one and its dE/dP 7 meV per GPa, though a soft crystal's error per GPa can be many times that; none of those tests used our PAW files with 4f in the core."}, "notes": ["With 4f held in the core, the band edges are those of the other electrons, and the real crystal may have a 4f level between them.", "The remaining notes are on the crystal's structure and ground state.", "Ho is calculated as trivalent, with its 4f electrons held in the core, so their moment and levels are left out. Its PAW file is pslibrary's, regenerated with an added f projector that was set by agreement with VASP.", "The gap in r²SCAN is usually too narrow, but the 4f levels that are left out, above all Pr's and Tb's, can really lie inside a wide gap, and make the real one narrower still."], "structure": {"cell": {"a": 8.776, "b": 10.999, "c": 5.372}, "sites": [["Ho", "4a", 0, 0.102, 0], ["Ho", "8b", 0.1929, 0.3949, 0.0484], ["Ga", "4a", 0, 0.3067, 0.5787], ["O", "4a", 0, 0.284, 0.2409], ["O", "4a", 0, 0.4614, 0.7228], ["O", "8b", 0.1585, 0.236, 0.7585], ["O", "8b", 0.1604, 0.0169, 0.2749]], "relaxed_in": "r²SCAN", "starting_structure": "a measured one from the Crystallography Open Database"}, "values": {"gap_slope_with_pressure_meV_per_GPa": 22.0, "gap_slope_with_log_volume_eV": -3.5, "least_direct_gap_slope_with_log_volume_eV": -3.96, "hydrostatic_bulk_modulus_GPa": 159}, "ground_state": {"method": "r²SCAN", "program": "our DFT code", "energy_above_hull_meV_per_atom": 0, "band_gap_eV": 4.3, "magnetic_order_without_4f_moments": "none"}, "notes_on_the_results": {"notes": ["With 2% less and more volume (steps of 0.02 in ln V), and the shape and atoms relaxed, the pressure changes by +3.32 and −3.03 GPa, which is a bulk modulus of 159 GPa. Each 1% of volume changes a by 0.35%, b by 0.39% and c by 0.26%.", "The r²SCAN gap changes by +69 meV when squeezed and by −71 meV when stretched, so dE/d ln V is −3.50 eV and dE/dP is 22.0 meV per GPa.", "The least direct gap changes by +79 meV when squeezed and by −80 meV when stretched, so its dE/d ln V is −3.96 eV and its dE/dP is 24.9 meV per GPa."]}, "run_times": {"this_property": ["Our DFT code, r²SCAN relaxation in a fixed cell, 6 runs (20 atoms, 180 k-points): from 20 s (2 steps) to 44 s (5 steps) on 16 vCPUs (AMD EPYC), summing to 3.5 min.", "Our DFT code, r²SCAN single point with band energies (20 atoms, 48 k-points, bands at 46 k-points): 12 s on 16 vCPUs (AMD EPYC).", "Our DFT code, r²SCAN single point with band energies, 2 runs (20 atoms, 48 k-points, bands at 31 k-points): 28 to 33 s each on 4 vCPUs (AMD EPYC).", "Together these used 64 vCPU-minutes."]}}